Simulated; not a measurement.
{"step": "Al(CH3CH(CH3)O)(CH3)* → Al(CH3CH(CH3)O)* + CH3*", "face": "Al₃Ti(110)", "about": "Part of a network of reactions for the thermal atomic layer deposition of Al3Ti on itself. The slab was cut from the crystal at rev-vdW-DF2's lattice (a = 3.833, c = 8.610 Å), and is 8.1 Å thick, with its lowest 57% of atoms held and Al outermost. In rev-vdW-DF2 it had the lowest surface energy of 23 endings of 9 low-index faces that aren't polar, each in its smallest cell, at chemical potentials midway between those of the film's equilibria with its two neighbouring solids. In rev-vdW-DF2's tests of this slab with Cl, CO and an adatom, a finer k-mesh than the energies' moved an energy of adsorption by up to 0.03 eV (1.9%), a wider cell (where the site was the same) by 0.007 eV (0.5%), and more held layers by 0.07 eV (4.5%), where the percentages are of those energies' mean size.", "method": "Plane-wave PAW DFT in our DFT code. rev-vdW-DF2 made the structures and vibrations, from starts that learned potentials proposed, and r²SCAN+rVV10, optB88-vdW and RPBE are single points on those structures. optB88-vdW is close kin to rev-vdW-DF2, so their agreement shows little, and RPBE has no dispersion, so it binds large fragments too weakly. A star marks what is adsorbed. Each fragment is alone in its cell on a clean face, where a film that grows is crowded and rough. Energies are electronic, with no zero-point energy unless they say so. The slab is Al66Ti18, with its lowest 48 atoms held, in a cell of 1.40 nm² by 27.5 Å, with a dipole correction. Its k-mesh is 2×2 shifted for structures and 3×3 shifted for energies, which are extrapolated from a Gaussian smearing of 0.2 eV. Each energy had a search for lower electronic states. rev-vdW-DF2's also tested for a magnet, and the other methods have spin only where it found one. Wavenumbers are with the slab held still, so by the reduced mass the stretch of a bond to one of its atoms is too low, by up to about half where that atom is much the lighter. Reactants and products are each at their lowest found, and apart, from runs that aren't among those timed here. Atoms count as bonded within 1.22 times the sum of their covalent radii plus 0.1 Å, and hollows of different stacking aren't told apart.", "search": "The learned potential PET-MAD began 18 scans and 40 guesses with the bonds half made, and refined the lowest, which it also tried at 24 other places. Another learned potential climbed from 32 copies of the lowest tops. DFT tried 4 of the lowest paths, and a lower one may exist. Moves between sites and conformers are taken to be faster than the step. One calculator jumped between all these structures, which is the likely cause of any warning on its trajectory's energy.", "known_errors": ["Against 15 barriers of small molecules on Ru, Rh, Ir and NiAl, derived from measurements (three are those of functionals that match molecular beams, one of them RPBE), the mean absolute error was 0.41 eV (46% of the mean size) in rev-vdW-DF2, 0.50 (55%) in r²SCAN+rVV10, 0.35 (39%) in optB88-vdW and 0.16 (18%) in RPBE. On average rev-vdW-DF2 put the 7 from the gas 0.56 eV (77%) too low, the 5 splittings on the surface 0.29 eV (31%) too low and the 3 recombinations 0.28 eV (22%) too high. In rev-vdW-DF2, 29 differences between them of over 0.2 eV (0.87 on average) were 58% off, and 86% had the right sign. So rev-vdW-DF2 missed our pass mark (0.2 eV and 25%, with differences under 50% off and 85% right in sign). RPBE met it. Trends between faces are barely tested. No measured case had a halogen, a precursor or a large ligand, or was on Mo or a silicide.", "In all 26 whole reactions that were checked against tabulated enthalpies (of metal halides, carbonyls and RuO₄), all four methods put the way from the gaseous precursor to the film too far uphill, by a mean 1.6 to 1.9 eV a molecule (47% to 57% of the mean size). Their spread doesn't show this error, and how it's shared among the steps is unknown.", "A random 162 steps were searched again on PET-MAD alone, about three times as hard and from another seed. In rev-vdW-DF2 its top was over 0.1 eV lower (about 14% of a typical barrier) in 24, and that much higher in 11. Only 10 of the lower ones were converged saddles that lead to the products, and those were at most 0.5 eV lower.", "As a test of the program alone, VASP made r²SCAN+rVV10 single points on the same structures for 1099 steps of smaller fragments without spin. Its barriers differed from our DFT code's by a mean 0.004 eV (0.6% of their mean size), and by at most 0.03."], "outcome": "The top is a saddle that was converged on DFT's forces, with a negative curvature along its mode. DFT relaxations from its two sides gave the structures before and after it. Those could stop at 0.05 eV/Å, so either may be a shelf and no true minimum.", "top_above_the_reactants_eV": {"rev-vdW-DF2": 0.92, "r²SCAN+rVV10": 0.95, "optB88-vdW": 0.95, "RPBE": 0.78, "range": "0.17 eV, 19% of their mean size (0.03 eV without RPBE)"}, "reaction_energy_eV": {"rev-vdW-DF2": 1.01, "r²SCAN+rVV10": 1.1, "optB88-vdW": 1.02, "RPBE": 0.78, "range": "0.32 eV, 33% of their mean size (0.09 eV without RPBE)", "signs": "agree"}, "rates": {"about": "By transition-state theory, at kT/h over the highest in free energy of the top and the two sides, with no tunnelling, diffusion or count of equivalent paths. Where two fragments meet, a constant is per site, and is to be multiplied by both coverages. The adsorbate's atoms vibrate harmonically on a rigid slab, with imaginary modes and those under 50 cm⁻¹ raised to that, which understates the entropy of what is loosely bound.", "°C": [200, 300, 400], "forward": {"rev-vdW-DF2_zero_point_change_to_the_top_eV": -0.03, "rev-vdW-DF2_prefactor_over_the_top_at_300_°C_per_s": "6.4e+12", "log10_rate_constant_per_s": {"rev-vdW-DF2": [3.3, 5.0, 6.2], "r²SCAN+rVV10": [2.9, 4.7, 5.9], "optB88-vdW": [3.0, 4.7, 5.9], "RPBE": [4.8, 6.2, 7.2], "range": [1.9, 1.5, 1.3], "range_without_RPBE": [0.4, 0.3, 0.3]}}, "backward": {"rev-vdW-DF2_zero_point_change_to_the_top_eV": 0.0, "rev-vdW-DF2_prefactor_over_the_top_at_300_°C_per_s": "3.1e+11", "log10_rate_constant_per_s": {"rev-vdW-DF2": [12.5, 12.3, 12.2], "r²SCAN+rVV10": [13.0, 12.8, 12.6], "optB88-vdW": [12.3, 12.2, 12.1], "RPBE": [11.6, 11.5, 11.5], "range": [1.4, 1.3, 1.1], "range_without_RPBE": [0.7, 0.6, 0.5]}}}, "in_rev-vdW-DF2": {"apart": {"Al(CH3CH(CH3)O)(CH3)*": "Al to 4 Al and 1 Ti; O to 1 Al", "Al(CH3CH(CH3)O)*": "Al to 4 Al and 1 Ti", "CH3*": "C to 1 Al"}, "along_the_path": {"before": {"eV_against_the_top_on_the_structures_mesh": -0.91, "parting_Al1–C2_Å": 1.98, "bonded": "Al to 4 Al and 1 Ti; O to 1 Al"}, "top": {"eV_against_the_top_on_the_structures_mesh": 0.0, "parting_Al1–C2_Å": 2.51, "bonded": "Al to 4 Al and 1 Ti; C to 1 Al"}, "after": {"eV_against_the_top_on_the_structures_mesh": -0.03, "parting_Al1–C2_Å": 3.06, "bonded": "Al to 4 Al and 1 Ti; C to 1 Al"}}, "at_the_top": {"bonds_to_the_slab_Å": {"Al1–Ti(s)": [2.56], "Al1–Al(s)": [2.71, 2.86, 2.94, 3.03], "C2–Al(s)": [2.09]}, "own_bonds_Å": {"Al1–C2": 2.51, "C6–C10": 1.52, "C10–C12": 1.52, "Al1–O16": 1.71, "C10–O16": 1.42}, "bader_charge_e": -0.74, "bader_charges_e": {"Al1": 0.88, "C2": -0.81, "C6": 0.02, "C10": 0.54, "C12": 0.03, "O16": -1.38}, "work_function_eV": {"clean": 4.3, "with_it": 4.02}, "d_band_centre_of_the_bonded_atoms_when_clean_eV": 1.23, "largest_move_of_a_slab_atom_Å": 0.25, "wavenumbers_cm-1": "49i 24 32 46 73 105 121 131 151 171 228 231 274 347 401 418 464 534 623 653 850 898 914 1018 1119 1122 1150 1176 1312 1320 1344 1361 1381 1396 1425 1427 1439 1450 2856 2895 2922 2941 2954 2981 2985 3005 3013 3026", "structure_Å": "Al1 0.00 0.00 1.27; C2 -1.25 1.92 2.30; H3 -0.29 1.90 2.86; H4 -1.66 2.92 2.50; H5 -1.94 1.21 2.78; C6 2.50 0.21 3.71; H7 3.00 0.50 4.64; H8 3.10 -0.56 3.20; H9 2.46 1.10 3.06; C10 1.09 -0.32 3.99; H11 0.50 0.47 4.49; C12 1.12 -1.55 4.89; H13 1.73 -2.35 4.43; H14 0.10 -1.93 5.04; H15 1.55 -1.31 5.87; O16 0.45 -0.68 2.77; Ti(s) 0.09 -0.13 -1.29; Al(s) -1.30 -2.30 -0.03; Al(s) 1.48 2.04 -0.08; Al(s) 1.47 -2.30 -0.04; Al(s) -1.34 2.11 0.22"}}, "notes": ["In rev-vdW-DF2, r²SCAN+rVV10, optB88-vdW the top lies below the reactants or the products, so the barrier is only the rise to the higher of those."], "run_times": ["a search for a fragment's poses with the learned potential PET-MAD (100 atoms): 658 s on 16 vCPUs (AMD EPYC).", "a search for a step's saddles with the learned potential PET-MAD (100 atoms): 2,360 s on 16 vCPUs (Intel Xeon).", "rev-vdW-DF2 search for a saddle and its ends in our DFT code, with the learned potential PET-MAD choosing the steps, 2 runs (100 atoms): 434 to 1,962 s each on 16 vCPUs (AMD EPYC).", "rev-vdW-DF2 relaxation of a slab in our DFT code (84 atoms): 22 s on 16 vCPUs (AMD EPYC).", "rev-vdW-DF2 single point on a slab in our DFT code, with a search for lower electronic states, 3 runs (84 to 100 atoms): 15 to 322 s each on 16 vCPUs (AMD EPYC).", "r²SCAN+rVV10 single point on a slab in our DFT code, with a search for lower electronic states, 2 runs (84 to 100 atoms): 85 to 111 s each on 16 vCPUs (AMD EPYC).", "optB88-vdW single point on a slab in our DFT code, with a search for lower electronic states, 2 runs (84 to 100 atoms): 29 to 63 s each on 16 vCPUs (AMD EPYC, Intel Xeon).", "RPBE single point on a slab in our DFT code, with a search for lower electronic states, 2 runs (84 to 100 atoms): 21 to 31 s each on 16 vCPUs (AMD EPYC).", "searches for saddles and their ends with a learned potential, and not DFT (100 atoms): 50 s on one shared H100.", "rev-vdW-DF2 force constants of an adsorbate by finite differences in our DFT code, 3 runs (100 atoms): 428 to 651 s each on 16 vCPUs (AMD EPYC, Intel Xeon)."]}